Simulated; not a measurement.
{"formula": "NaTlCeF6", "space_group": "P-31c", "property": "band gap", "method": {"name": "HSE06, without phonons or spin–orbit coupling, but for the values that name the coupling", "program": "dft", "known_error": "In our three tests on gaps that end in an empty f level, HSE06 without spin–orbit coupling lay 0 to 1.1 eV above the measured optical gap."}, "notes": ["The change that spin–orbit coupling makes to the gap is from HSE06 made self-consistent with it.", "In our tests on five halides of Tl or Pb, HSE06's gap with the coupling was 0.4 to 1.0 eV narrower than the measured one."], "values": {"band_gap_eV": 3.41, "gap_type": "direct", "valence_top_at": "Γ", "conduction_bottom_at": "Γ", "least_direct_gap_eV": 3.41, "band_gap_with_spin_orbit_eV": 3.32, "least_direct_gap_with_spin_orbit_eV": 3.32}, "structure": {"cell": {"a": 6.062, "c": 11.243}, "sites": [["Na", "2c", "1/3", "2/3", 0.25], ["Tl", "2b", 0, 0, 0], ["Ce", "2d", "2/3", "1/3", 0.25], ["F", "12i", 0.0169, 0.3804, 0.647]], "relaxed_in": "r²SCAN", "starting_structure": "a calculated one from the Alexandria database"}, "ground_state": {"method": "r²SCAN", "program": "dft", "energy_above_hull_meV_per_atom": 66, "band_gap_eV": 2.07, "band_gap_with_spin_orbit_eV": 1.99, "magnetic_order": "none"}, "run_times": {"this_property": ["HSE06 single point, 2 runs (18 atoms): 31 s (12 k-points) and 45 s (32 k-points) on 16 vCPUs (Intel Xeon).", "HSE06+SOC single point (18 atoms, 12 k-points): 3.5 min on 16 vCPUs (Intel Xeon).", "Together these used 77 vCPU-minutes."]}}